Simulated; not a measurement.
{"title": "Co-reactant's ligand exchange, on β-Si₃N₄(0001) with 6.0 NH₂ and 6.0 NH per nm²: first Ta(NtBu)(NEt₂)₃ binds at N–H and loses NEt₂ as HNEt₂; and in this step N₂H₄ replaces the grafted group's NEt₂ with NHNH₂, releasing HNEt₂", "sort": "co-reactant's ligand exchange", "process": "Steps of this sort occur in a co-reactant's half-cycle of atomic layer deposition. These molecules and this surface are one of many combinations that were calculated for comparison, and need not be a working process.", "equation": "N–Ta(NtBu)(NEt₂)₂* + N₂H₄ → N–Ta(NtBu)(NEt₂)(NHNH₂)* + HNEt₂", "notation": "A star marks what is bound to the surface. The atoms before a grafted atom count the surface's hydrogens that its ligands have taken, and it may be bonded to more. NtBu is tert-butylimido and NEt₂ is diethylamido.", "surface": "β-Si₃N₄(0001) with 6.0 NH₂ and 6.0 NH per nm², carrying the product of N–H* + Ta(NtBu)(NEt₂)₃ → N–Ta(NtBu)(NEt₂)₂* + HNEt₂. Its Ta atom is bonded to one NH of the face's own", "molecules": ["Ta(NtBu)(NEt₂)₃, (tert-butylimido)tris(diethylamido)tantalum (TBTDET)", "N₂H₄, hydrazine", "HNEt₂, diethylamine"], "series": [{"series": "on several surfaces: first Ta(NtBu)(NEt₂)₃ binds at X–H and loses NEt₂ as HNEt₂; and in this step N₂H₄ replaces the grafted group's NEt₂ with NHNH₂, releasing HNEt₂", "what_changes": "the surface", "here": "β-Si₃N₄(0001) with 6.0 NH₂ and 6.0 NH per nm²"}, {"series": "on β-Si₃N₄(0001) with 6.0 NH₂ and 6.0 NH per nm²: first Ta(NtBu)(NEt₂)₃ binds at N–H and loses NEt₂ as HNEt₂; and in this step HY replaces the grafted group's NEt₂ with Y, releasing HNEt₂", "what_changes": "the molecule HY", "here": "N₂H₄"}], "method": {"slab": "The slab was cut from the bulk crystal, with five atomic planes. Its lowest layers are held at the bulk's places, and their cut bonds are capped with H. Its top was annealed with the learned potential PET-MAD-S 1.6, and r²SCAN+rVV10 then chose among several forms. The cell has r²SCAN+rVV10's own lattice constants. The crystal's own narrow channels run straight through the slab, to its held back. For this record DFT relaxed all but the 60 held atoms of the slab's 203 (TaSi₄₅C₁₂H₇₃N₇₂), in a periodic cell of 13.16 by 13.16 Å at 120° (1.50 nm²) that is 27.5 Å high. Any DFT that went into making the slab beforehand, as for its lattice constants, was done in our DFT code, another plane-wave PAW code.", "dft": "Plane-wave PAW DFT in VASP 6.6.1, with a cutoff of 500 eV, the Γ point alone, Gaussian smearing of 0.01 eV and a dipole correction. Each gas is one molecule in a box, at the same cutoff. The PAW datasets are VASP's C_GW_new, H_GW, N_GW_new, Si and Ta_sv_GW, whose projectors are applied in real space on slabs. Structures were converged on r²SCAN+rVV10's own forces, to 0.03 eV/Å unless a doubt says otherwise, by our optimiser, in which a learned potential only chooses the next point. Each energy is then a single point from a fresh start, with its total moment held at a whole number. Where a closed shell on a slab had orbitals that polarise easily, or a narrow gap, a start with opposed moments was tried too, and a triplet if that won, if the gap was narrow or, in r²SCAN+rVV10, if one atom had filled and empty levels close together. A molecule with a small gap was tried at other total moments. Other methods began from r²SCAN+rVV10's moments, and on a slab kept an open shell's total. The lowest state is given, and that search can miss a lower one. The values in HSE06-D3(BJ), rev-vdW-DF2 and RPBE are such single points on r²SCAN+rVV10's structures, and not those methods' own minima or saddles. RPBE has no dispersion term, so can put a state that dispersion binds, as it does a large adsorbed molecule, far too high. Short launches in RPBE start each run, seed its spins, and print the charges of r²SCAN+rVV10's orbitals, which they then hold still. Their energies and forces, of which VASP can warn, aren't used.", "search": "Paths were searched with the potential PET-MAD (PET-MAD-S 1.6, learned from r²SCAN without spin), with D3(BJ) added. From 6 choices of reacting atoms it relaxed 267 poses with the bonds half made, tried to climb from 36 of them to saddles, and drove the bonds from 20 other starts, and found 49 paths, repeats included. The choices were of these sorts: at the grafted Ta, with the molecule's hydrogen going straight to the NEt₂; at the grafted Ta, with the molecule's proton passed on by an NH bonded to one Si and one Ta; at the grafted Ta, with the molecule's proton passed on by an NH₂ bonded to one Si; at the grafted Ta, with the molecule's proton passed on by an NH bonded to two Si. A second learned potential made 176 further searches for saddles and relaxed 200 poses of the adsorbed gas. 10 of the lowest paths were then tried in DFT. The record gives one that runs downhill from the gas if there is one, and otherwise the lowest, preferring those without side reactions. Each saddle has a negative curvature in DFT, and was followed down on both sides. A lower path, or another reaction altogether, may exist. Any barrier between the gas and the path's start wasn't searched for in DFT.", "zero_point_terms": "They are harmonic, from the vibrations of 18 atoms at and around the reacting bonds, with all the others held. Each is for r²SCAN+rVV10's own states, and needn't suit a method whose value is between others. None is given for a value whose free molecule isn't wholly among those atoms. DFT's are from central differences of 0.03 Å, which soften the turning of an X–H, so that a free H₂'s or HF's reads up to about 200i cm⁻¹. "}, "known_errors": ["This sort of step missed our check against measurements. Against 4 measured apparent activation energies, of silanes with silica's OH and of water with Al–CH₃, with zero-point terms added, r²SCAN+rVV10 was off by 0.27 eV on average (31% of their mean size), and too low in 2. On the same structures the error was 0.26 eV (30%) in HSE06-D3(BJ), 0.28 eV (33%) in rev-vdW-DF2, 0.48 eV (56%) in RPBE. Of 5 differences over 0.3 eV between those cases, r²SCAN+rVV10 had the right sign in 3, and was off by 0.45 eV (55%) on average. One reference was measured in supercritical CO₂, and one is our slope through two measured rates. No barrier of a metal precursor, or on a nitride, was checked. As a rough test of energies, one molecule's ligand exchanges in r²SCAN+rVV10 released this share of a whole cycle's measured heat, which includes the film's condensation: 72% for Al₂O₃. These checks, and any counts of repeated searches, are from calculations in our DFT code, another code. On our DFT code's structures for 81 cases, VASP's barriers and energies differed from that code's by a mean 0.016 eV in r²SCAN+rVV10 (1.4% of their mean size), by 0.009 eV or less in HSE06-D3(BJ) and RPBE (under 1%), and by 0.031 eV in rev-vdW-DF2 (3%). In the 38 quickest of 64 cases that were repeated whole, r²SCAN+rVV10's values differed by a median 0.013 eV (1%). But three of those searches ended with another path or site, and had values up to fourfold, or 1.5 eV, apart.", "In 97 random steps of this kind, searched with one potential, a second search with twice the tries found a path more than 0.1 eV lower, or one with no barrier, in 16, where barriers averaged 0.9 eV. Three slower ones hadn't ended, and neither search can find a mechanism that wasn't among its routes.", "In our DFT code, a finer k-mesh moved barriers and reaction energies by under 0.01 eV on average (under 1%), and by 0.17 eV at most.", "Energies are electronic ones, extrapolated to no smearing, with no zero-point, thermal or entropy terms and no spin–orbit coupling. They hold for this slab and coverage, and the slab's size wasn't varied for this case."], "doubts": ["Some of these results are doubtful; see the notes after them."], "reacting_bonds": {"site_and_mechanism": "at the grafted Ta, with the molecule's hydrogen going straight to the NEt₂", "bonds_to_form": ["H206–N176", "Ta159–N204"], "bonds_to_break": ["N204–H206"], "bonds_free_to_break_or_stay": ["Ta159–N176"]}, "outcome": "One saddle was found on the path.", "values": [{"quantity": "barrier", "definition": "The energy of the saddle less that of the adsorbed complex. The path itself starts 0.48 eV above the latter, and no barrier between those two was calculated.", "eV": {"r²SCAN+rVV10": 0.96, "HSE06-D3(BJ)": 1.06, "rev-vdW-DF2": 0.94, "RPBE": 1.19}, "agreement": "The slab's 3 methods with dispersion span 0.12 eV, or 13% of r²SCAN+rVV10's value.", "zero_point_term_to_add_eV": {"r²SCAN+rVV10": -0.09}}, {"quantity": "saddle's energy from the gas", "definition": "The energy of the saddle less that of the reactants apart. It's negative where the saddle lies below the gas's level.", "eV": {"r²SCAN+rVV10": 0.36, "HSE06-D3(BJ)": 0.57, "rev-vdW-DF2": 0.46, "RPBE": 1.5}, "agreement": "The slab's 3 methods with dispersion agree on the sign, and span 0.21 eV, or 58% of r²SCAN+rVV10's value. RPBE, without dispersion, has the same sign as r²SCAN+rVV10.", "zero_point_term_to_add_eV": {"r²SCAN+rVV10": -0.04}}, {"quantity": "reverse barrier", "definition": "The energy of the saddle less that of the path's end.", "eV": {"r²SCAN+rVV10": 0.46, "HSE06-D3(BJ)": 0.47, "rev-vdW-DF2": 0.43, "RPBE": 0.54}, "agreement": "The slab's 3 methods with dispersion span 0.04 eV, or 9% of r²SCAN+rVV10's value.", "zero_point_term_to_add_eV": {"r²SCAN+rVV10": -0.14}}, {"quantity": "largest rise", "definition": "Each method's own largest rise from one state to a later one, between the reactants and the products, among the states that it calculated. In r²SCAN+rVV10 it's from the adsorbed complex to the saddle.", "eV": {"r²SCAN+rVV10": 0.96, "HSE06-D3(BJ)": 1.06, "rev-vdW-DF2": 0.94, "RPBE": 1.5}, "agreement": "The slab's 3 methods with dispersion span 0.12 eV, or 13% of r²SCAN+rVV10's value.", "zero_point_term_to_add_eV": {"r²SCAN+rVV10": -0.09}}, {"quantity": "adsorption energy", "definition": "The energy of the adsorbed complex less that of the reactants apart. It's negative where the gas binds, before it reacts. Only places near the reacting sites were searched.", "eV": {"r²SCAN+rVV10": -0.6, "HSE06-D3(BJ)": -0.49, "rev-vdW-DF2": -0.48, "RPBE": 0.3}, "agreement": "The slab's 3 methods with dispersion agree on the sign, and span 0.12 eV, or 20% of r²SCAN+rVV10's value. RPBE, without dispersion, has the opposite sign to r²SCAN+rVV10.", "zero_point_term_to_add_eV": {"r²SCAN+rVV10": 0.05}}, {"quantity": "reaction energy", "definition": "The energy of the products apart less that of the reactants apart. It's negative where the step releases energy. The surface after was relaxed from this path's end, and may not be in its lowest form.", "eV": {"r²SCAN+rVV10": -0.31, "HSE06-D3(BJ)": -0.3, "rev-vdW-DF2": -0.31, "RPBE": -0.79}, "agreement": "The slab's 3 methods with dispersion agree on the sign, and span 0.01 eV, or 3% of r²SCAN+rVV10's value. RPBE, without dispersion, has the same sign as r²SCAN+rVV10."}, {"quantity": "reaction energy before anything leaves", "definition": "The energy of the path's end less that of the reactants apart.", "eV": {"r²SCAN+rVV10": -0.1, "HSE06-D3(BJ)": 0.09, "rev-vdW-DF2": 0.03, "RPBE": 0.95}, "agreement": "The slab's 3 methods with dispersion disagree on the sign, and span 0.19 eV. RPBE, without dispersion, has the opposite sign to r²SCAN+rVV10.", "zero_point_term_to_add_eV": {"r²SCAN+rVV10": 0.1}}, {"quantity": "desorption energy of what leaves", "definition": "The energy of the products apart less that of the path's end. It includes the surface's relaxation afterwards, and no barrier to it was searched for.", "eV": {"r²SCAN+rVV10": -0.21, "HSE06-D3(BJ)": -0.39, "rev-vdW-DF2": -0.34, "RPBE": -1.75}, "agreement": "The slab's 3 methods with dispersion agree on the sign, and span 0.18 eV, or 86% of r²SCAN+rVV10's value. RPBE, without dispersion, has the same sign as r²SCAN+rVV10."}], "rate_constants": {"about": "log₁₀ of rates in s⁻¹ over one saddle at one site, by harmonic transition-state theory. Each takes its method's energies, and r²SCAN+rVV10's quantum vibrations of the atoms that the zero-point terms cover, with those under 50 cm⁻¹ raised to that. The spread is that of the methods with dispersion. It isn't the whole error, since tunnelling, other paths, anharmonic motion and the other atoms' entropy are left out. None is given where a barrier is too low for the theory, or from a molecule that the method binds by under 3kT. They haven't been checked against measurements, and aren't rates of growth or etching.", "tables": [{"of": "From the gas over the saddle. It's for a free site and an ideal gas at 1 Torr, and holds while adsorbed molecules mostly desorb again. None is given where they would mostly fill the site.", "rates": [{"celsius": 100, "log10_per_second": {"r²SCAN+rVV10": -3.5, "HSE06-D3(BJ)": -6.3, "rev-vdW-DF2": -4.9, "RPBE": -18.9}, "spread_in_decades": 2.8}, {"celsius": 200, "log10_per_second": {"r²SCAN+rVV10": -2.6, "HSE06-D3(BJ)": -4.8, "rev-vdW-DF2": -3.7, "RPBE": -14.7}, "spread_in_decades": 2.2}, {"celsius": 300, "log10_per_second": {"r²SCAN+rVV10": -2.0, "HSE06-D3(BJ)": -3.8, "rev-vdW-DF2": -2.8, "RPBE": -12.0}, "spread_in_decades": 1.8}, {"celsius": 400, "log10_per_second": {"r²SCAN+rVV10": -1.5, "HSE06-D3(BJ)": -3.0, "rev-vdW-DF2": -2.2, "RPBE": -10.0}, "spread_in_decades": 1.5}]}, {"of": "From the adsorbed complex over the saddle. The molecule can desorb instead, so this doesn't rank gases by how readily they react.", "rates": [{"celsius": 100, "log10_per_second": {"r²SCAN+rVV10": 0.0, "HSE06-D3(BJ)": -1.3, "rev-vdW-DF2": 0.3, "RPBE": null}, "spread_in_decades": 1.6}, {"celsius": 200, "log10_per_second": {"r²SCAN+rVV10": 2.4, "HSE06-D3(BJ)": 1.4, "rev-vdW-DF2": 2.7, "RPBE": null}, "spread_in_decades": 1.3}, {"celsius": 300, "log10_per_second": {"r²SCAN+rVV10": 4.0, "HSE06-D3(BJ)": 3.2, "rev-vdW-DF2": 4.2, "RPBE": null}, "spread_in_decades": 1.0}, {"celsius": 400, "log10_per_second": {"r²SCAN+rVV10": 5.1, "HSE06-D3(BJ)": 4.4, "rev-vdW-DF2": 5.3, "RPBE": null}, "spread_in_decades": 0.9}]}]}, "notes": ["A separate search over sites and conformers found no product of this equation alone that lies more than 0.05 eV below this path's.", "HSE06-D3(BJ)'s exact exchange is on VASP's coarser grid (PRECFOCK = Fast). "], "states": {"about": "All of these are r²SCAN+rVV10's, unless a key names another method. An atom's number is its place in the cell, and a bonded neighbour is any atom within about 1.3 times the sum of the covalent radii, which at a saddle can be a mere contact. Energies count from the surface before the step, with any arriving gas far away. An imaginary wavenumber is from DFT's curvature along a direction that the optimiser's model gave, so its size is roughly a lower limit. Stiff vibrations are the harmonic ones above 1300 cm⁻¹, of the atoms around the reacting bonds alone. A slab's gap and edges are those of the whole thin slab at its k-points, surface states and underside included, so they aren't the material's own. Where a molecule has no bound empty level, its LUMO is a state of its box. The dipole is the whole cell's, and is positive where its positive end is on top. Bader's charges are from VASP's smooth valence density, in basins that critic2 found, and in tests lay up to 0.23 e from those of our DFT code (about 6% of Si's, and 10% of H's). ", "in_order": [{"state": "the surface before the step", "is": "a minimum", "lengths_Å": {"Ta159–N176": 2.0}, "bonded_neighbours_Å": {"Ta159": "N164 1.80, N191 1.99, N176 2.00, N134 2.02", "N176": "C175 1.46, C177 1.46, Ta159 2.00"}, "bader_charges_e": {"Ta159": 2.46, "N176": -1.27}, "gap_eV": {"r²SCAN+rVV10": 3.6, "HSE06-D3(BJ)": 4.08}, "band_edges_from_the_vacuum_eV": {"r²SCAN+rVV10": {"highest_filled": -4.28, "lowest_empty": -0.68}, "HSE06-D3(BJ)": {"highest_filled": -4.87, "lowest_empty": -0.79}}, "dipole_e_Å": 0.73}, {"state": "the arriving gas", "is": "a molecule of N₂H₄", "lengths_Å": {"N204–H206": 1.02}, "stiff_vibrations_per_cm": [1328, 1666, 1680, 3418, 3430, 3524, 3530], "bonded_neighbours_Å": {"N204": "H207 1.01, H206 1.02, N205 1.43", "H206": "N204 1.02"}, "bader_charges_e": {"N204": -0.81, "H206": 0.4}, "homo_lumo_gap_eV": {"r²SCAN+rVV10": 5.76, "HSE06-D3(BJ)": 6.31}}, {"state": "the adsorbed complex", "is": "a minimum off the path, the lowest that was found with the gas whole, which may lie at another site", "energy_eV": -0.6, "lengths_Å": {"N204–H206": 1.02, "N205–H149": 2.09, "H206–N143": 2.4}, "bonded_neighbours_Å": {"N143": "H144 1.02, H149 1.02, Si90 1.71", "H149": "N143 1.02", "N204": "H206 1.02, H207 1.02, N205 1.44", "N205": "H209 1.01, H208 1.02, N204 1.44", "H206": "N204 1.02"}, "bader_charges_e": {"N143": -1.7, "H149": 0.46, "N204": -0.85, "N205": -0.84, "H206": 0.43, "sum over the atoms from the gas": -0.01}, "gap_eV": {"r²SCAN+rVV10": 3.67, "HSE06-D3(BJ)": 4.21}, "dipole_e_Å": 0.57}, {"state": "the path's start", "is": "a minimum", "energy_eV": -0.12, "lengths_Å": {"H206–N176": 2.65, "Ta159–N204": 2.35, "N204–H206": 1.02, "Ta159–N176": 2.04}}, {"state": "the saddle", "is": "a saddle", "energy_eV": 0.36, "lengths_Å": {"H206–N176": 1.34, "Ta159–N204": 2.25, "N204–H206": 1.24, "Ta159–N176": 2.27}, "angles_deg": {"N204–H206–N176": 140, "Ta159–N176–H206": 75, "H206–N204–Ta159": 77, "N176–Ta159–N204": 65}, "imaginary_wavenumber_per_cm": 1106, "bonded_neighbours_Å": {"Ta159": "N164 1.79, N191 2.01, N134 2.07, N204 2.25, N176 2.27", "N176": "H206 1.34, C175 1.46, C177 1.47, Ta159 2.27", "N204": "H207 1.02, H206 1.24, N205 1.43, Ta159 2.25", "H206": "N204 1.24, N176 1.34"}, "bader_charges_e": {"Ta159": 2.51, "N176": -1.24, "N204": -0.95, "H206": 0.5}, "gap_eV": {"r²SCAN+rVV10": 3.56, "HSE06-D3(BJ)": 4.09}, "dipole_e_Å": 0.65}, {"state": "the path's end", "is": "a minimum", "energy_eV": -0.1, "lengths_Å": {"H206–N176": 1.03, "Ta159–N204": 2.1, "N204–H206": 1.96, "Ta159–N176": 2.48}, "bonded_neighbours_Å": {"Ta159": "N164 1.81, N191 2.05, N134 2.07, N204 2.10, N205 2.40, N176 2.48", "N176": "H206 1.03, C175 1.48, C177 1.48, Ta159 2.48", "N204": "H207 1.01, N205 1.45, Ta159 2.10", "H206": "N176 1.03"}, "bader_charges_e": {"Ta159": 2.52, "N176": -1.19, "N204": -0.93, "H206": 0.47}, "gap_eV": {"r²SCAN+rVV10": 3.42, "HSE06-D3(BJ)": 3.88}, "dipole_e_Å": 0.95, "other_bonds_since_the_reactants": "Ta159–N205 formed"}, {"state": "the surface after the step", "is": "a minimum", "lengths_Å": {"Ta159–N204": 1.98}, "stiff_vibrations_per_cm": [1667, 3220, 3310, 3466, 3531], "bonded_neighbours_Å": {"Ta159": "N164 1.81, N204 1.98, N191 2.01, N134 2.01, N205 2.34", "N204": "H207 1.01, N205 1.43, Ta159 1.98"}, "bader_charges_e": {"Ta159": 2.49, "N204": -0.93}, "gap_eV": {"r²SCAN+rVV10": 3.65, "HSE06-D3(BJ)": 4.17}, "band_edges_from_the_vacuum_eV": {"r²SCAN+rVV10": {"highest_filled": -4.46, "lowest_empty": -0.81}, "HSE06-D3(BJ)": {"highest_filled": -5.06, "lowest_empty": -0.88}}, "dipole_e_Å": 0.57, "other_bonds_since_the_reactants": "Ta159–N205 formed"}, {"state": "the leaving gas", "is": "a molecule of C₄H₁₁N", "lengths_Å": {"H206–N176": 1.02}, "bonded_neighbours_Å": {"N176": "H206 1.02, C177 1.46, C175 1.46", "H206": "N176 1.02"}, "bader_charges_e": {"N176": -1.13, "H206": 0.37}, "homo_lumo_gap_eV": {"r²SCAN+rVV10": 5.12, "HSE06-D3(BJ)": 5.57}}]}, "structures": {"about": "Positions in Å of the reacting groups and the atoms that hold them, with the vacuum along +z. The slab is periodic in its plane, so two bonded atoms may be printed a cell apart. The minima and saddles are r²SCAN+rVV10's.", "the path's start": "N134 2.18 9.03 14.50; Ta159 2.44 9.37 16.56; N164 2.28 11.06 17.13; C174 2.95 8.25 20.46; C175 1.82 8.64 19.50; N176 1.99 8.15 18.14; C177 1.85 6.71 18.01; C178 0.57 6.12 18.60; H179 3.91 8.65 20.10; H180 3.05 7.16 20.54; H181 2.76 8.64 21.46; H182 1.76 9.73 19.46; H183 0.87 8.29 19.92; H184 2.71 6.18 18.45; H185 1.86 6.46 16.94; H186 0.55 6.18 19.69; H187 0.50 5.06 18.34; H188 -0.31 6.62 18.20; N191 4.44 9.02 16.62; N204 0.11 9.12 16.36; N205 -0.14 7.78 15.90; H206 -0.28 9.20 17.29; H207 -0.32 9.82 15.75; H208 0.44 7.68 15.07; H209 -1.10 7.77 15.53", "the saddle": "N134 2.11 9.09 14.54; Ta159 2.24 9.42 16.58; N164 2.15 11.14 17.09; C174 3.08 9.28 20.22; C175 1.65 9.06 19.75; N176 1.54 8.37 18.46; C177 1.67 6.92 18.64; C178 0.38 6.25 19.13; H179 3.62 9.92 19.52; H180 3.62 8.33 20.30; H181 3.10 9.75 21.21; H182 1.15 10.03 19.66; H183 1.10 8.50 20.52; H184 2.47 6.69 19.35; H185 1.95 6.46 17.69; H186 0.05 6.66 20.09; H187 0.53 5.18 19.26; H188 -0.43 6.40 18.41; N191 4.14 8.84 16.86; N204 0.04 8.94 16.64; N205 0.13 7.65 16.03; H206 0.42 8.68 17.79; H207 -0.76 9.50 16.34; H208 0.17 7.74 15.02; H209 -0.67 7.07 16.26", "the path's end": "N134 2.08 9.13 14.55; Ta159 2.04 9.44 16.60; N164 2.14 11.19 17.07; C174 3.17 9.45 20.31; C175 1.69 9.26 20.05; N176 1.41 8.51 18.81; C177 1.56 7.06 19.02; C178 0.32 6.42 19.64; H179 3.63 10.02 19.51; H180 3.69 8.49 20.39; H181 3.32 9.98 21.26; H182 1.20 10.23 19.96; H183 1.22 8.75 20.91; H184 2.42 6.89 19.67; H185 1.78 6.58 18.07; H186 0.08 6.87 20.61; H187 0.47 5.35 19.79; H188 -0.55 6.55 18.99; N191 3.88 8.62 16.96; N204 -0.04 9.12 16.69; N205 0.33 7.79 16.26; H206 0.44 8.70 18.54; H207 -0.77 9.52 16.11; H208 0.23 7.64 15.26; H209 -0.20 7.07 16.75"}, "notes_on_the_results": {"doubts": ["The path's start lies 0.48 eV above the adsorbed complex. No path up to it was converged, so a higher saddle may lie there. Or a much easier way may start from that complex.", "The products apart lie below the path's end, so the surface or the molecule has rearranged, and the desorption energy is no plain binding energy."]}, "run_times": ["search for the lowest product with the learned potential PET-MAD and D3(BJ), 2 runs (209 to 219 atoms): 1,099 to 1,695 s each on 16 vCPUs (AMD EPYC).", "first guesses at the step's saddles with the learned potential PET-MAD and D3(BJ), 2 runs (209 to 219 atoms): 1,587 to 1,817 s each on 16 vCPUs (AMD EPYC).", "relaxations with a learned potential, and not DFT, 3 runs (193 to 209 atoms): 30 to 103 s each on one shared H100.", "checks of the proposed structures with the learned potential PET-MAD and D3(BJ), 3 runs (209 to 219 atoms): 162 to 1,772 s each on 8 vCPUs (AMD EPYC, Intel Xeon).", "r²SCAN+rVV10 relaxation in VASP, with the learned potential PET-MAD choosing the steps, 15 runs (159 to 209 atoms): 427 to 1,448 s each on 32 vCPUs (AMD EPYC, Intel Xeon).", "r²SCAN+rVV10 single point in VASP, after a rough start in RPBE, 18 runs (159 to 209 atoms): 486 to 1,508 s each on 32 vCPUs (AMD EPYC, Intel Xeon).", "r²SCAN+rVV10 relaxation of a molecule in VASP, with the learned potential PET-MAD choosing the steps, 5 runs (6 to 60 atoms): 188 to 10,373 s each on 8 vCPUs (AMD EPYC).", "r²SCAN+rVV10 single point of a molecule in VASP, after a rough start in RPBE, 4 runs (6 to 60 atoms): 118 to 780 s each on 8 vCPUs (AMD EPYC).", "search for the step's paths with the learned potential PET-MAD and D3(BJ) (209 atoms): 21,397 s on 16 vCPUs (AMD EPYC).", "searches for saddles and their ends with a learned potential, and not DFT, 3 runs (209 atoms): 52 to 386 s each on one shared H100.", "turning groups about their bonds, with no energies: 7 s on 4 vCPUs (AMD EPYC).", "r²SCAN+rVV10 search for saddles and their ends in VASP, with the learned potential PET-MAD choosing the steps (209 atoms): 23,412 s on 32 vCPUs (Intel Xeon).", "rev-vdW-DF2 single point of a molecule in VASP, after a rough start in RPBE, 2 runs (6 to 16 atoms): 43 to 68 s each on 8 vCPUs (AMD EPYC, Intel Xeon).", "RPBE single point of a molecule in VASP, after a rough start in RPBE, 2 runs (6 to 16 atoms): 24 to 130 s each on 8 vCPUs (AMD EPYC).", "HSE06-D3(BJ) single point of a molecule in VASP, after a rough start in RPBE, 2 runs (6 to 16 atoms): 35 to 56 s each on 8 vCPUs (AMD EPYC, Intel Xeon).", "rev-vdW-DF2 single point in VASP, after a rough start in RPBE, 5 runs (193 to 209 atoms): 653 to 874 s each on 16 vCPUs (AMD EPYC, Intel Xeon).", "RPBE single point in VASP, after a rough start in RPBE, 5 runs (193 to 209 atoms): 681 to 958 s each on 16 vCPUs (Intel Xeon).", "HSE06-D3(BJ) single point in VASP, after a rough start in RPBE, 5 runs (193 to 209 atoms): 2,419 to 4,181 s each on 32 vCPUs (AMD EPYC, Intel Xeon).", "r²SCAN+rVV10 force constants by finite differences in VASP, 5 runs (193 to 209 atoms): 7,896 to 18,336 s each on 32 vCPUs (AMD EPYC, Intel Xeon).", "r²SCAN+rVV10 force constants by finite differences in VASP, 2 runs (6 to 16 atoms): 969 to 2,276 s each on 8 vCPUs (AMD EPYC, Intel Xeon)."]}